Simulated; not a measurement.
{"formula": "Tl3Cu3Ta2S8", "space_group": "C2", "property": "point defect", "of": {"defect": "Tl on Cu's site", "site": ["Cu", "4c", 0.1263, 0.2452, 0.6808]}, "method": {"name": "r²SCAN+rVV10 supercell at one k-point, searched from several starting structures in PBEsol, corrected for its size, and set against HSE06's band edges", "program": "VASP 6.6.1, with our DFT code for the band edges and the permittivity, and pydefect 0.10.1 for the correction"}, "notes": ["Charges from +2 to 0 were calculated, in a supercell of 64 atoms whose images lie 11.7 Å apart. There, at one mean-value k-point, away from Γ, VASP relaxed 13 defect structures with PBEsol, and then, with r²SCAN+rVV10, the best at each charge that the defect held. A relaxation stops, often at its first step in the second functional, once it is predicted to gain under 4 meV more in the first or 8 meV in the second, and that gain is counted. One that runs out of steps may have up to 50 meV left. The size correction (after Kumagai and Oba) uses a static permittivity of 13.4 to 18.8 by axis. Of two sites it is on the one that is lowest at a charge of +2, by 0.00 eV in PBEsol. Its other charges were started only there, and on another site its levels may differ.", "The remaining notes are on the crystal's structure and ground state.", "r²SCAN+rVV10 puts Cu's and Ag's filled d levels too high, so such a compound's gap is typically 0.6 to 1.1 eV too narrow, and can close.", "With spin–orbit coupling a gap in r²SCAN+rVV10 is usually too narrow, so it needn't be nearer the real one than the gap without."], "caution": "Some of these results are doubtful; see the notes after them.", "values": {"host_band_gap_eV": 2.62, "stable_charges": [2, 0], "further_charges_may_be_stable": true, "transition_levels": [{"charges": "+2/0", "above_valence_band_eV": 0.36, "below_conduction_band_eV": 2.26}], "formation_energy_with_fermi_level_at_valence_band_top_eV": {"+2": 0.59, "0": 1.31}, "formation_energy_with_fermi_level_in_mid_gap_eV": 1.31, "growth_for_these_energies": {"favours_the_defect": "most", "chemical_potentials_from_elements_at_0_K_eV": {"Tl": -0.17, "Cu": 0.0}, "in_equilibrium_with": ["solid Tl₃TaS₄ from the Materials Project"]}, "opposite_growth": {"chemical_potentials_from_elements_at_0_K_eV": {"Tl": -0.32, "Cu": 0.0}, "in_equilibrium_with": ["solid TlCu₂TaS₄ from the Materials Project"], "adds_to_formation_energy_eV": 0.15}}, "structure": {"cell": {"a": 19.234, "b": 5.514, "c": 7.237, "beta": 96.31}, "sites": [["Tl", "2a", 0, 0, 0], ["Tl", "4c", 0.1785, 0.5091, 0.2071], ["Cu", "2b", 0, 0.747, 0.5], ["Cu", "4c", 0.1263, 0.2452, 0.6808], ["Ta", "4c", 0.1317, 0.7449, 0.6911], ["S", "4c", 0.0383, 0.5094, 0.7564], ["S", "4c", 0.0945, 0.9798, 0.436], ["S", "4c", 0.1663, 1.0016, 0.9319], ["S", "4c", 0.2191, 0.4918, 0.6293]], "relaxed_in": "r²SCAN+rVV10", "starting_structure": "a calculated one from the Materials Project"}, "ground_state": {"method": "r²SCAN+rVV10", "program": "our DFT code", "energy_above_hull_meV_per_atom": 0, "magnetic_order": "none"}, "notes_on_the_results": {"notes": ["Aligned by the mean electrostatic potential, HSE06's valence-band top lies 0.49 eV below r²SCAN+rVV10's, and its conduction-band bottom 0.17 eV above r²SCAN+rVV10's, whose gap is 1.96 eV with the supercell's settings. These values leave out spin–orbit coupling, which narrows the ground state's gap by 0.22 eV. Unless it is said below, a deep level stays put while those edges move, so its depth changes by that edge's shift.", "The level (+2/0) is where those two charges cross, but the charge +1 may be stable between them, since not every starting structure settled in the search for a distortion that traps its electron. The charge of 0 may not be stable at all, since the state at a charge of +1 may lie lower.", "At a charge of +2, it has 4 S at 2.52 to 2.58 Å and 2 Ta at 2.97 Å, where Cu had 4 S at 2.31 to 2.34 Å and 2 Ta at 2.76 Å. At a charge of 0, it has 5 S at 2.73 to 3.30 Å, 1 Ta at 3.09 Å, 1 Tl at 3.28 Å and 1 Cu at 3.29 Å, where Cu had 4 S at 2.31 to 2.34 Å and 2 Ta at 2.76 Å (of which 1 Ta is now 3.53 Å away), and lies 1.6 Å off the site, and one S atom has moved 1.0 Å away from the defect's site.", "No run was made at a negative charge, since the search stops where PBEsol shows no level of the defect's own for more electrons, so such a state isn't ruled out. Not every starting structure settled in the search for a distortion that traps an electron at a charge of +2, so a lower state at a charge of +1 may have been missed.", "These further numbers aren't settled. At a charge of +1 the search for a trapped electron found one that is bound by 1.96 eV, but its level reached the gap's other edge, where this method can't follow it. The distortion that traps the electron costs 0.47 eV, so that its light would peak at 0.19 eV. With a calculated band mass of 0.8 free-electron masses, a hydrogen-like model would bind the electron at a charge of +1 by roughly 0.16 eV.", "The level (+2/0) lies inside r²SCAN's own valence band, and would leave the gap if it moved with that edge to HSE06's. Only the nearest neighbours are listed, so longer bonds may be left out. In such a compound of Tl, HSE06's gap may be too wide as well as too narrow, and the levels' depths err with it. The edges' error also passes into the formation energies of charged states, and of those with a shallow or localised carrier."], "on_the_method": {"known_error": "This sort of defect wasn't checked systematically, but donors' levels deeper than 0.1 eV were 0.4 eV from measured ones on average, and anion vacancies' 0.6 eV; formation energies were 0.5 eV off for Schottky and Frenkel pairs, nearly all in halides, and a like calculation of neutral oxygen vacancies was 0.8 eV off."}}, "run_times": {"this_property": ["Our DFT code, r²SCAN single point (16 atoms, 30 k-points): 19 s on 4 vCPUs (AMD EPYC).", "Our DFT code, r²SCAN single point (16 atoms, 135 k-points): 12 s on 16 vCPUs (AMD EPYC).", "Our DFT code, r²SCAN single point with band energies, 2 runs (16 atoms, 30 k-points): 11 s (bands at 27 k-points) and 27 s (bands at 79 k-points) on 16 vCPUs (AMD EPYC).", "Our DFT code, HSE06 single point with band energies (16 atoms, 30 k-points, bands at 2 k-points): 3.1 min on 16 vCPUs (Intel Xeon).", "Our DFT code, r²SCAN single point with band energies (16 atoms, 48 k-points, bands at 4 k-points): 36 s on 4 vCPUs (Intel Xeon).", "Our DFT code, r²SCAN DFPT Γ-point phonons, permittivity and Born charges with their ground state (16 atoms, 48 k-points, further k-points of its own for the field's response): 2.4 min on 16 vCPUs (Intel Xeon).", "Our DFT code, r²SCAN DFPT Γ-point phonons with their ground state (16 atoms, 162 k-points): 4.1 min on 16 vCPUs (Intel Xeon).", "pydefect, finite-size charge corrections, 17 runs: 2 to 6 s each on 4 vCPUs (AMD EPYC), summing to 52 s.", "Its runs, timed or not, include those on the perfect crystal, and any on an element, but not those behind its hull of competing phases."]}}